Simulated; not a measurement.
{"formula": "Ag10Si4O13", "space_group": "P-1", "property": "point defect", "of": {"defect": "Al on Si's site", "site": ["Si", "2i", 0.2159, 0.577, 0.7451]}, "method": {"name": "HSE06 supercell at one k-point, with the atoms held where r²SCAN left them after a search in PBEsol, and corrected for its size", "program": "VASP 6.6.1, with our DFT code for the band gap and the permittivities, and pydefect 0.10.1 for the correction", "known_error": "Only two deep acceptors' levels were checked, which were 0.06 and 0.13 eV deeper than measured; it binds localised holes less deeply than our study in r²SCAN, by up to 2 eV in the widest gaps."}, "notes": ["Only the nearest neighbours are listed, so longer bonds may be left out.", "The remaining notes are on the crystal's structure and ground state.", "r²SCAN puts Cu's and Ag's filled d levels too high, so such a compound's gap is typically 0.8 to 1.5 eV too narrow, and can close."], "caution": "The crystal's structure or ground state is in some doubt; see the notes after the results.", "structure": {"cell": {"a": 7.996, "b": 9.211, "c": 11.367, "alpha": 112.49, "beta": 98.25, "gamma": 101.56}, "sites": [["Ag", "2i", 0.0114, 0.1968, 0.076], ["Ag", "2i", 0.1231, 0.5983, 0.1341], ["Ag", "2i", 0.1678, 0.7192, 0.4202], ["Ag", "2i", 0.1539, 0.4058, 0.4205], ["Ag", "2i", 0.2131, 0.1654, 0.5626], ["Ag", "2i", 0.3208, 0.3695, 0.9295], ["Ag", "2i", 0.3049, 0.0693, 0.0606], ["Ag", "2i", 0.3836, 0.7673, 0.0431], ["Ag", "2i", 0.4269, 0.8691, 0.3282], ["Ag", "2i", 0.4297, 0.267, 0.4076], ["Si", "2i", 0.0716, 0.966, 0.2499], ["Si", "2i", 0.2159, 0.577, 0.7451], ["Si", "2i", 0.2637, 0.9106, 0.7344], ["Si", "2i", 0.4464, 0.5118, 0.2511], ["O", "2i", 0.0158, 0.791, 0.1226], ["O", "2i", 0.1093, -0.005, 0.7082], ["O", "2i", 0.1154, 0.4093, 0.6166], ["O", "2i", 0.1572, 0.7287, 0.7216], ["O", "2i", 0.1691, 0.5797, 0.8793], ["O", "2i", 0.1768, 0.1185, 0.2231], ["O", "2i", 0.1893, 0.9588, 0.376], ["O", "2i", 0.2745, 0.4215, 0.1271], ["O", "2i", 0.3675, 0.8872, 0.6208], ["O", "2i", 0.3894, 0.5578, 0.3892], ["O", "2i", 0.3914, 0.0143, 0.8809], ["O", "2i", 0.4311, 0.6176, 0.7606], ["O", "2i", 0.4318, 0.3268, 0.7556]], "relaxed_in": "r²SCAN", "starting_structure": "a measured one from the Crystallography Open Database"}, "values": {"host_band_gap_eV": 1.63, "stable_charges": [0, -1], "further_charges_may_be_stable": true, "transition_levels": [{"charges": "0/-1", "above_valence_band_eV": 0.49, "below_conduction_band_eV": 1.14}]}, "ground_state": {"method": "r²SCAN", "program": "our DFT code", "energy_above_hull_meV_per_atom": 23, "magnetic_order": "none"}, "notes_on_the_results": {"notes": ["Charges from +1 to −1 were calculated, in a supercell of 108 atoms whose images lie 10.9 Å apart. There, at one mean-value k-point, away from Γ, VASP relaxed ten defect structures with PBEsol, and then, with r²SCAN, the best at each charge that the defect held. A relaxation stops, often at its first step in the second functional, once it is predicted to gain under 4 meV more in the first or 8 meV in the second, and that gain is counted. One that runs out of steps may have up to 50 meV left. The size correction (after Kumagai and Oba) uses a static permittivity of 9.8 to 15.2 by axis. Of three sites it is on the one that is lowest at a charge of −1, by 0.15 and 0.42 eV in PBEsol. Its other charges were started only there, and on another site its levels may differ. Of the four sites that Si has, only three were calculated.", "VASP then ran HSE06 on two of the defect's structures and on the perfect cell, with the atoms held. Those are the states that were stable in r²SCAN or might become so, and the hybrid hasn't tested any other charge. The valence-band top is the perfect cell's highest level, moved by r²SCAN's step from its k-point to the true top, and the gap of 1.6 eV is HSE06's by our DFT code.", "As the Fermi level rises through the gap, the defect's charge goes from 0 to −1. (0/−1) lies 0.49 eV above the valence-band top and 1.14 eV below the conduction-band bottom. No positive state was found to be stable in the gap (but no starting structure put a second hole into the first one's distortion).", "Counting from the valence-band top, the study from r²SCAN's energies, in the same gap, has (0/−1) at 0.69 eV. That study's energy at a charge of 0 isn't plain r²SCAN's, whose self-interaction tends to spread a carrier. The trapped hole's energy is taken from its orbital, as calculated in the same structure without that carrier.", "At a charge of −1, it has 4 O at 1.74 to 1.78 Å, where Si had 4 O at 1.61 to 1.66 Å. At a charge of 0, with one unpaired electron and 55% of the atoms' spin on one Ag and one O, it has 4 O at 1.74 to 1.78 Å, where Si had 4 O at 1.61 to 1.66 Å.", "With self-interaction taken out, the study in r²SCAN traps a hole 0.69 eV from the valence-band top, at a charge of 0. Methods can differ by half an eV or more on such a carrier, even on one structure.", "The remaining notes are on the crystal's structure and ground state.", "The crystal's relaxation moved far from the starting structure."]}, "run_times": {"this_property": ["Our DFT code, r²SCAN single point (54 atoms, 18 k-points): 15 s on 16 vCPUs (AMD EPYC).", "Our DFT code, HSE06 single point with band energies (54 atoms, 12 k-points, bands at 1 k-point): 7.5 min on 32 vCPUs (AMD EPYC).", "Our DFT code, r²SCAN single point with band energies (54 atoms, 36 k-points, bands at 4 k-points): 28 s on 16 vCPUs (AMD EPYC).", "Our DFT code, r²SCAN DFPT Γ-point phonons, permittivity and Born charges with their ground state (54 atoms, 60 k-points, further k-points of its own for the field's response): 61 min on 16 vCPUs (AMD EPYC).", "pydefect, finite-size charge corrections, 16 runs: 2 to 8 s each on 4 vCPUs (Intel Xeon), summing to 43 s.", "Its runs, timed or not, include those on the perfect crystal, and the semilocal search for the defect's structures."]}}